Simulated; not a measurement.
{"formula": "YCoTeO6", "space_group": "P-31c", "property": "band gap", "method": {"name": "HSE06, without phonons or spin–orbit coupling, but for the values that name the coupling", "program": "dft", "known_error": "In our tests on eight compounds of Cr, Fe, Co or Ni without moments, HSE06's gap was always wider than the measured one, by 0.5 to 2.3 eV, about as much as it lay above plain r²SCAN's."}, "notes": ["If this gap lies between the filled and the empty d levels of Co, HSE06 may overstate it, since in pyrite it sets such levels over 1 eV farther apart than GW does (Zhang and Jiang, 2021, Front. Chem. 9, 747972).", "HSE06's band edges were sought on its k-mesh, at points where the ground state's bands lie at or near their edges, and where its own levels pointed to a narrower gap. So a place that symmetry doesn't fix is usually taken from those bands, and is only rough.", "Coordinates of k are in the reciprocal axes of the conventional cell."], "structure": {"cell": {"a": 5.005, "c": 9.824}, "sites": [["Y", "2b", 0, 0, 0], ["Co", "2c", "1/3", "2/3", 0.25], ["Te", "2d", "2/3", "1/3", 0.25], ["O", "12i", 0.0021, 0.3646, 0.1418]], "relaxed_in": "r²SCAN+U (U = 2.3 eV on Co)", "starting_structure": "a guess, made by putting other elements into another crystal's structure, and relaxing or resizing it with learned potentials"}, "values": {"band_gap_eV": 4.63, "gap_type": "direct", "valence_top_at": "near k = (0.57, −0.26, 0.39)", "conduction_bottom_at": "near k = (0.57, −0.26, 0.39)", "least_direct_gap_eV": 4.63, "band_gap_with_spin_orbit_eV": 4.63}, "ground_state": {"method": "r²SCAN+U", "program": "dft", "energy_above_hull_meV_per_atom": 0, "band_gap_eV": 3.21, "band_gap_with_spin_orbit_eV": 3.21, "magnetic_order": "none"}, "notes_on_the_results": {"notes": ["The conduction bands are as low at a point near k = (0.25, 0.25, 0.4), to within 0.01 eV.", "Spin–orbit coupling doesn't change the gap in r²SCAN on this structure, and so is taken not to change HSE06's."]}, "run_times": {"this_property": ["HSE06 single point with band energies (18 atoms, 32 k-points, bands at 2 k-points): 21 s on 16 vCPUs (AMD EPYC).", "r²SCAN single point, 2 runs (18 atoms): 9 s (48 k-points) and 15 s (256 k-points) on 4 vCPUs (AMD EPYC).", "r²SCAN single point with band energies, 3 runs (18 atoms, 48 k-points): from 11 s (bands at 21 k-points) to 18 s (bands at 53 k-points) on 4 vCPUs (AMD EPYC), summing to 41 s.", "r²SCAN+SOC single point with band energies (18 atoms, 48 k-points, with a search for the band edges over many further k-points): 15 s on 16 vCPUs (AMD EPYC).", "Together these used 14 vCPU-minutes.", "Of these, the runs added for a hybrid functional (methods run: HSE06) used 5.6 vCPU-minutes.", "Of these, the runs added for a study of the band edges with spin–orbit coupling (methods run: r²SCAN, r²SCAN+SOC) used 8.3 vCPU-minutes.", "A calculation may also rest on runs that weren't added for it."]}}